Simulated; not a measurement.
{"formula": "RbBr", "space_group": "Fm-3m", "property": "sound speeds, the Debye temperature, and rough estimates of the thermal conductivity", "method": {"name": "Christoffel's equation for sound, starting from the crystal as relaxed in r²SCAN+D3", "program": "dft", "run_in": "r²SCAN+D3", "by_quantity": ["Debye temperature, longitudinal speed of sound, transverse speed of sound: r²SCAN+D3, from the elastic constants"], "in_general": "The elastic constants, from strained cells in the ground state's own method, give the speeds and the Debye temperature. Cahill's model gives the conductivity of a glass, and Slack's formula a rough one for the crystal, with no scattering calculated and the anharmonicity guessed from Poisson's ratio. In our test on 51 measured crystals, with r²SCAN's elastic constants, Slack's was typically off by a factor of 2.6, either way. The ground state's own program gives the stresses. Our own scripts fit the elastic constants to them, and apply the published formulas."}, "structure": {"cell": {"a": 6.865}, "sites": [["Rb", "4a", 0, 0, 0], ["Br", "4b", 0.5, 0.5, 0.5]], "relaxed_in": "r²SCAN+D3", "starting_structure": "a measured one from the Crystallography Open Database"}, "values": {"longitudinal_sound_speed_of_a_polycrystal_in_km/s": 2.72, "shear_sound_speed_of_a_polycrystal_in_km/s": 1.47, "Debye_mean_of_the_sound_speeds_in_km/s": 1.54, "highest_sound_speed_in_any_direction_in_km/s": 3.37, "lowest_sound_speed_in_any_direction_in_km/s": 1.05, "acoustic_impedance_of_a_polycrystal_in_MRayl": 9.2, "Debye_temperature_from_the_elastic_constants_in_K": 133, "least_lattice_thermal_conductivity_at_300_K_by_Cahill's_model_in_W/(m_K)": 0.26, "lattice_thermal_conductivity_at_300_K_by_Slack's_formula_in_W/(m_K)": 1.5}, "notes_on_the_results": {"notes": ["Sound, from the elastic constants by the DFT code's r²SCAN+D3: in a polycrystal 2.72 km/s lengthwise and 1.47 in shear, from a bulk modulus of 15.2 GPa, a shear modulus of 7.4 GPa and a density of 3.39 g/cm³. Its acoustic impedance is 9.2 MRayl.", "The three waves' speeds in km/s are 3.37, 1.05 and 1.05 along a. Over all directions they range from 1.05 to 3.37.", "Debye temperature: 133 K, from a mean speed of 1.54 km/s, which is over the single crystal's directions and weights the slowest waves most.", "Cahill's model gives 0.26 W/(m K) at 300 K for the conductivity that its lattice would have as a glass, which is roughly the least that it could have.", "Slack's formula gives 1.5 W/(m K) at 300 K, for 2 atoms in the primitive cell and a Grüneisen parameter of 1.72, which is only guessed from Poisson's ratio, 0.29. No scattering of phonons was calculated."]}, "run_times": {"this_calculation": ["r²SCAN+D3 relaxation in a fixed cell for the elastic constants, 2 runs (2 atoms, 6×6×6 k-mesh, 1 step): 4 s each on 4 vCPUs (Intel Xeon)."]}}